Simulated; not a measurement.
{"formula": "PdAuBi", "space_group": "I4mm", "property": "Mössbauer parameters", "of": {"nucleus": "197Au"}, "method": {"name": "r²SCAN", "program": "dft", "known_error": "Those of linear gold(I) were 11 to 38% too small, and those of square-planar gold(III) up to 1.9 mm/s off, most of all where the measured one is near zero."}, "notes": ["Spin–orbit coupling is left out, which can move the gradients at and beside Au and Bi. In our tests it moved some heavy elements' by next to nothing, and Bi's in Bi₂Se₃ by over half."], "values": {"sites": {"Au": {"isomer_shift_mm_per_s": null, "quadrupole_splitting_mm_per_s": -1.0, "Vzz_1e21_V_per_m2": -9.4, "asymmetry": 0, "Vzz_axis": "along c (along its bonds to Bi and Pd)"}}}, "structure": {"cell": {"a": 3.703, "c": 8.791}, "sites": [["Pd", "2a", 0, 0, 0], ["Au", "2a", 0, 0, 0.3366], ["Bi", "2a", 0, 0, 0.6594]], "relaxed_in": "r²SCAN", "starting_structure": "a calculated one from the Alexandria database"}, "ground_state": {"method": "r²SCAN", "program": "dft", "energy_above_hull_meV_per_atom": 111, "magnetic_order": "none"}, "notes_on_the_results": {"notes": ["The parameters are for atoms at rest. Velocities are for the γ ray of 77.3 keV. The splitting has the sign of eQVzz, for the ground level's tabulated quadrupole moment Q of +547 mb (Stone, IAEA, INDC(NDS)-0833, 2021).", "At Au the isomer shift comes out as +1.70 mm/s.", "By Löwdin's projections in the DFT code, Au's d orbitals hold 9.73 electrons, and dxy + dx²−y² − (dxz + dyz)/2 − dz² is +0.04, with z along the axis of Vzz. These counts move charge from anions to cations, so they compare only between sites with like neighbours, and to about 0.03 electron. A positive imbalance makes Vzz more positive, but uneven p orbitals, which aren't counted, often outweigh it.", "The isomer shift is against a source in Pt, from the density at the nucleus by a straight line that is fitted to the measured shifts of 12 sites. It misses those by nearly a fifth of their range, so the shift isn't given as a value.", "The remaining notes are on the crystal's structure and ground state.", "Another structure of this formula, one from Alexandria in space group Cmcm, lies 60 meV per atom below the crystal."]}, "run_times": {"this_property": ["r²SCAN single point with electric field gradients (3 atoms, 16,200 k-points): 2.8 min on 4 vCPUs (Intel Xeon).", "r²SCAN single point with electric field gradients on a coarser k-mesh as a check (3 atoms, 6,912 k-points): 58 s on 4 vCPUs (Intel Xeon).", "r²SCAN single point (3 atoms, 3,888 k-points): 41 s on 4 vCPUs (Intel Xeon).", "Together these used 18 vCPU-minutes."]}}